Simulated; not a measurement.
{"material": "amorphous C₅₇Si₂₂H₂₁ at 2.175 g/cm³", "nominal_atomic_percent": {"C": 57.0, "H": 21.0, "Si": 22.0}, "how_its_cells_were_made": "Learned potentials (NEPs) cooled 6 melts of about 114 atoms (starting temperature 3800 to 4000 K) at 8.4 to 35 K/ps, at the stated density. Of several coolings of each, the amorphous one of lowest energy was annealed by the learned potential PET-MAD. The amorphous ones were 4 from NEP89. VASP, in r²SCAN+rVV10 without spin, then relaxed each glass's atoms at 0 K. Springs hindered gas molecules from forming while it was hot. The density is an input. So fast a quench leaves far more dangling bonds than a real film has, and the composition may really crystallise or unmix.", "cell": "Number 3 of 4. One cell's values scatter about the glass's.", "atoms_in_the_cell": {"C": 66, "H": 24, "Si": 26}, "structure": {"method": "A learned potential's quench, last relaxed in r²SCAN+rVV10 by our DFT code.", "cubic_cell_side_angstrom": 10.571, "positions_angstrom": {"C": [[7.79, 7.55, 3.35], [7.84, 5.68, 1.79], [6.79, 7.68, 0.07], [5.55, 1.73, 8.56], [0.67, 6.32, 5.29], [5.65, 2.78, 9.44], [10.03, 6.64, 4.66], [6.52, 8.1, 2.77], [4.84, 6.28, 3.17], [4.97, 1.9, 4.79], [8.09, 4.87, 6.58], [5.73, 5.75, 8.1], [7.12, 9.38, 8.47], [2.06, 3.45, 0.91], [9.53, 1.72, 9.58], [10.25, 4.09, 9.51], [2.86, 3.49, 6.42], [10.12, 2.87, 1.08], [9.63, 8.01, 4.79], [7.12, 4.25, 5.66], [1.24, 7.79, 0.88], [4.36, 1.6, 2.28], [5.39, 7.17, 2.35], [2.33, 4.75, 6.23], [4.61, 9.61, 4.85], [1.18, 5.01, 5.41], [2.07, 4.5, 0.03], [4.96, 2.05, 7.26], [1.1, 2.68, 4.91], [9.57, 4.79, 8.52], [7.74, 4.32, 1.64], [2.75, 7.38, 5.65], [9.82, 8.49, 7.66], [9.39, 5.68, 3.83], [5.79, 10.32, 0.54], [0.95, 4.76, 9.76], [9.95, 7.24, 7.9], [9.83, 2.9, 10.2], [1.37, 1.72, 2.36], [10.35, 6.01, 8.25], [2.35, 6.51, 8.71], [6.45, 8.92, 7.13], [0.9, 2.73, 1.35], [0.9, 7.99, 2.31], [4.19, 10.35, 3.8], [8.47, 4.32, 7.74], [6.31, 2.77, 0.16], [1.63, 0.34, 1.66], [4.39, 9.52, 0.67], [1.05, 5.83, 8.9], [8.32, 6.28, 3.03], [6.98, 3.91, 0.49], [9.92, 4.33, 3.81], [7.47, 8.12, 9.34], [1.18, 8.69, 10.45], [5.28, 1.36, 6.11], [2.2, 2.47, 5.72], [0.48, 3.98, 4.7], [5.12, 8.12, 7.32], [4.63, 1.15, 3.69], [4.97, 6.6, 7.38], [4.22, 3.38, 7.12], [7.81, 6.59, 0.56], [1.35, 7.45, 5.75], [9.58, 0.31, 10.19], [8.48, 8.46, 4.21]], "H": [[7.16, 8.28, 6.59], [4.99, 2.98, 4.66], [6.67, 6.04, 8.53], [8.03, 5.95, 10.28], [6.1, 8.76, 3.53], [5.21, 6.13, 4.18], [6.77, 3.3, 6.05], [4.01, 5.65, 2.85], [2.61, 1.46, 5.77], [8.51, 8.21, 9.68], [8.56, 5.79, 6.27], [8.75, 7.15, 0.69], [7.56, 7.31, 8.62], [8.0, 3.39, 8.08], [4.77, 8.4, 8.33], [4.85, 3.95, 6.42], [0.06, 7.34, 2.55], [7.57, 4.04, 4.68], [6.27, 4.91, 5.46], [1.55, 6.77, 0.67], [3.13, 6.78, 4.81], [3.17, 3.8, 3.43], [1.73, 7.63, 2.94], [6.86, 4.7, 10.32]], "Si": [[0.42, 1.26, 3.95], [9.04, 10.34, 1.37], [1.98, 9.91, 7.22], [7.84, 1.2, 2.77], [5.88, 10.57, 9.23], [2.98, 2.79, 2.36], [0.13, 8.99, 6.04], [8.99, 3.21, 2.54], [3.46, 5.68, 10.05], [1.98, 1.18, 8.65], [0.45, 9.79, 2.65], [6.05, 10.28, 5.85], [9.59, 0.75, 5.68], [4.8, 4.27, 8.71], [5.97, 1.41, 1.39], [0.93, 10.53, 10.5], [3.66, 9.86, 9.5], [9.0, 9.98, 8.49], [7.06, 9.12, 1.23], [3.15, 6.18, 7.05], [4.91, 7.51, 0.57], [3.75, 8.8, 6.17], [10.11, 1.35, 7.82], [2.06, 8.34, 8.88], [3.44, 10.47, 2.01], [7.9, 10.26, 4.55]]}}, "density": {"method": "It's an input.", "g_per_cm3": 2.18}, "pressure": {"method": "The static pressure at that density, in r²SCAN+rVV10 by our DFT code.", "known_error": "It was within 1.5 GPa of VASP's in 19 films. It depends on the quench, and isn't a prediction of a deposited film's stress.", "gpa": 2.6}, "thermal_conductivity": {"method": "Calculated by the harmonic theory of Allen and Feldman, in r²SCAN+rVV10 without spin, by our plane-wave PAW DFT code. That relaxed the cell's atoms again at its volume, to 0.003 eV/Å, and found its force constants by perturbation theory, at 500 eV and the k-point (¼, ¼, ¼). They were interpolated to 4×4×4 wavevectors. The long-ranged forces of the Born charges are left out in this cell, where the filled and empty levels at that k-point, which may be a defect's, lie within 0.5 eV, and the levels there are smeared by 0.05 eV. A mode's diffusivity sums its couplings to the others by the heat flux, and we gave that sum's delta function a Gaussian's standard deviation of 2 meV, which is four spacings of the lower half of the modes. The modes have Bose–Einstein statistics, and the structure is frozen at every temperature. Anharmonicity, the long free paths of sound waves, any electrons' heat and a film's interfaces are left out.", "known_error": "It failed its check, and can read far too low. For 17 films of silicon nitride, silicon and carbon at room temperature, it gave a median 0.7 of the measured value, and 0.4 to 1.0 for eight in ten. It told them apart no better than one constant does. Hydrogenated silicon came out at a third of the measured value, and a bulk diamond-like carbon at under a tenth. Three carbon films read 0.8 to 1.5 at room temperature, and 0.4 to 0.9 at 100 K.", "at_300_k_w_per_m_k": 0.884, "along_x_y_and_z_at_300_k_w_per_m_k": [0.809, 0.953, 0.891], "by_temperature_w_per_m_k": {"100 K": 0.372, "150 K": 0.565, "200 K": 0.708, "250 K": 0.81, "300 K": 0.884, "400 K": 0.979, "500 K": 1.03, "600 K": 1.07}}, "notes_on_the_results": {"remarks": ["2 of the 6 melts ended with crystallites or stacked layers, and are left out."]}, "run_times": ["r²SCAN+rVV10 relaxation, perturbation theory and Allen–Feldman sums in our DFT code (116 atoms): 516 s on 16 vCPUs (AMD EPYC)."]}